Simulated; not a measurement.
{"formula": "SrGa4Sn2", "space_group": "C2/c", "property": "orbital make-up of the electronic states", "method": {"name": "r²SCAN, with Löwdin's projections of the states", "program": "our DFT code", "known_error": "In our tests on 61 crystals, our DFT code and VASP agreed within 0.05 eV on a centre and 1 point on a share nine times in ten, but another choice of orbitals often changes a share by 10 to 60% of itself, and typically moves a centre by 0.1 eV, or by 0.3 for an early metal's d and 0.7 for a metal's p."}, "notes": ["Our DFT code projects the states on free atoms' orbitals, made orthogonal by Löwdin's method, and our own script averages over energy, so counts and shares are approximate.", "A shell's centre is the mean energy of the middle 80% of its filled states, over all its element's atoms, and its marks are the means around their 10% and 90% points. Its count includes its share of the bonds, so a formally empty shell has one too.", "Energies are from the Fermi level, and states are counted down to −17 eV. A shell may have gaps between its marks, so its centre is a mean and needn't be a level. Weight in a distant band can pull a mark far out, and the centre too.", "Densities of states are of both spins, and are converged to about 5%, except beside narrow peaks and in dips. Those at the Fermi level are averaged over about 0.1 eV, so beside a steep edge they take in its tail.", "The rest of the states lies in shells that aren't named, such as most elements' outer s, or in no orbital, as between the atoms. Most metals' empty p shells aren't projected on, so their neighbours' counts and shares take in part of that weight.", "The empty d shell of Sr is projected on for the shares, and not for the counts.", "The d shell of Sr is wide enough to take in part of the neighbours' states, so its weight at the Fermi level can be too high.", "These states are calculated without spin–orbit coupling, which would split Sn 5p.", "The remaining notes are on the crystal's structure and ground state.", "r²SCAN puts grey tin, the reference for Sn, about 0.1 eV per atom too far below white tin, the metal (against the real difference in Mehl et al., arXiv:2010.07168). So a metal's formation energy can be about 0.1 eV too high for each Sn atom, as our fit to measured intermetallics also finds, with a wide scatter. That changes its energy above the hull only where elemental Sn is a competing phase."], "caution": "The crystal's structure or ground state is in some doubt; see the notes after the results.", "structure": {"cell": {"a": 16.099, "b": 6.346, "c": 6.388, "beta": 90.3}, "sites": [["Sr", "4e", 0, 0.2468, 0.25], ["Ga", "8f", 0.082, 0.2643, 0.7553], ["Ga", "8f", 0.1662, 0.4254, 0.0783], ["Sn", "8f", 0.1775, 0.0776, 0.4132]], "relaxed_in": "r²SCAN", "starting_structure": "a calculated one from the Alexandria database"}, "values": {"filled_shells": {"Ga 4s": {"electrons_per_atom": 1.2, "centre_eV": -6.34, "lower_mark_eV": -9.6, "upper_mark_eV": -2.3}, "Ga 4p": {"electrons_per_atom": 2.2, "centre_eV": -3.39, "lower_mark_eV": -8.3, "upper_mark_eV": -0.9}, "Sn 5s": {"electrons_per_atom": 1.4, "centre_eV": -7.1, "lower_mark_eV": -10.2, "upper_mark_eV": -2.5}, "Sn 5p": {"electrons_per_atom": 2.5, "centre_eV": -3.21, "lower_mark_eV": -8.0, "upper_mark_eV": -0.8}}, "states_at_the_fermi_level_per_eV_per_atom": 0.23, "mean_states_per_eV_per_atom_in_ranges_from_the_fermi_level": {"−1.5 to 0 eV": 0.37, "−0.3 to 0 eV": 0.25, "0 to 0.3 eV": 0.22, "0 to 1.5 eV": 0.39}, "shares_at_the_fermi_level_percent": {"Ga 4p": 39, "Sn 5p": 30, "Ga 4s": 13, "Sr 4d": 8, "Sn 5s": 6, "the rest": 3}, "states_at_the_fermi_level_per_eV_per_atom_of_its_element": {"Sr 4d": 0.13, "Ga 4s": 0.053, "Ga 4p": 0.16, "Sn 5s": 0.049, "Sn 5p": 0.25}}, "ground_state": {"method": "r²SCAN", "program": "our DFT code", "energy_above_hull_meV_per_atom": 120, "magnetic_order": "none"}, "notes_on_the_results": {"notes": ["Within 1.5 eV of the Fermi level the density of states, per eV and atom and averaged over about 0.1 eV, is highest (0.57) at −1.35 eV. Within 1.5 eV of the Fermi level it is lowest (0.22) at +0.15 eV.", "The remaining notes are on the crystal's structure and ground state.", "Started from a learned potential's guess instead, DFT relaxes the crystal into another form, with space group C2/c and 24.22 Å³ per atom, which is 18 meV per atom lower, and which the energy above the hull doesn't count."]}, "run_times": {"this_property": ["Our DFT code, r²SCAN single point with density of states, 2 runs (14 atoms, 6×6×6 k-mesh, 11×11×11 k-mesh for the density of states): 56 s to 2.1 min each on 16 vCPUs.", "Of these, the runs added for the analysis of the shells (methods run: r²SCAN) used 15 vCPU-minutes.", "Of these, the runs added for the analysis of the Fermi level (methods run: r²SCAN) used 33 vCPU-minutes.", "A calculation may also rest on runs that weren't added for it."]}}